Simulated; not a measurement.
{"formula": "BaLaMnSe3", "space_group": "Cmcm", "property": "Bader charges", "method": {"name": "r²SCAN+rVV10, with Bader's analysis of the density", "program": "our DFT code", "known_error": "In our tests on over 100 crystals, our DFT code's and VASP's mean charges of an element differed by 0.01 e in the median, and by about 0.3 e at most, in perchlorates, where our DFT code's match a calculation with all the electrons."}, "notes": ["Sites are numbered by element in the order of the structure's list, and are given only where an element's atoms differ by 0.05 e or more.", "A Bader charge is not an oxidation state: in a salt it's usually smaller, and in an alloy it also counts how the atoms share the space.", "Our own script averages the atoms' charges, and gives any maximum of the density on a bond between two like atoms of a non-metal or metalloid to those atoms.", "Electrons between the atoms, as in an electride, count as an atom's unless the density has a maximum there.", "The remaining notes are on the crystal's structure and ground state.", "Without a U, r²SCAN+rVV10 can turn an insulating sulfide or selenide with moments into a metal, as r²SCAN did GaV₄S₈ in our tests, though most such metals had no gap in HSE06 either.", "r²SCAN+rVV10 can give a metal moments that are too large, or that the real one lacks, and can choose the wrong order."], "caution": "The crystal's structure or ground state is in some doubt; see the notes after the results.", "values": {"mean_charges_e": {"Ba": 1.43, "La": 1.68, "Mn": 0.83, "Se": -1.31}, "charges_of_unlike_sites_e": {"Se1": -1.36, "Se2": -1.29}, "mean_basin_volumes_Å3": {"Ba": 27.8, "La": 22.3, "Mn": 15.0, "Se": 35.0}}, "structure": {"cell": {"a": 4.288, "b": 14.13, "c": 11.225}, "sites": [["Ba", "4c", 0, 0.2576, 0.25], ["La", "4a", 0, 0, 0], ["Mn", "4c", 0, 0.533, 0.25], ["Se", "4c", 0, 0.9307, 0.25], ["Se", "8f", 0, 0.3587, 0.5735]], "relaxed_in": "r²SCAN+rVV10", "starting_structure": "a calculated one from the Open Quantum Materials Database"}, "ground_state": {"method": "r²SCAN+rVV10", "program": "our DFT code", "energy_above_hull_meV_per_atom": 105, "magnetic_order": "ferromagnetic", "kind_of_order_is_decided_in_this_method": false}, "notes_on_the_results": {"notes": ["The remaining notes are on the crystal's structure and ground state.", "The magnetic order is undecided, since the lowest states are too close to rank with confidence."]}, "run_times": {"this_property": ["Our DFT code, r²SCAN+rVV10 single point with Bader charges (12 atoms, 288 k-points, spin-polarised): 65 s on 16 vCPUs (AMD EPYC)."]}}